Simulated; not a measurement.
{"formula": "Tl5At2F3", "space_group": "C2/m", "property": "refractive index and optical absorption", "method": {"name": "r²SCAN with spin–orbit coupling, by independent particles, with the shift that would give HSE06's gap without the coupling, and without excitons, local fields or phonons", "program": "dft", "known_error": "In our tests it missed 15 measured gaps of compounds of Tl, Pb or Bi by 0.4 eV on average, mostly too low, and eight refractive indices were 4% too high."}, "notes": ["Each transition is smeared by 0.1 eV, which limits how well an onset is placed.", "In our tests on five halides of Tl or Pb, HSE06's gap with the coupling was 0.4 to 1.0 eV narrower than the measured one.", "The remaining notes are on the crystal's structure and ground state.", "Nearly all the compounds of At from which the hull is built are copies of like elements' compounds, so a missing competing phase is likelier than usual.", "Spin–orbit coupling, left out unless a result names it, is strong in At. In our r²SCAN tests it raised four astatides' formation energies by 0.2 eV per At atom, lowered KAtF₄'s by as much, and narrowed the astatides' gaps by up to 0.9 eV.", "Without spin–orbit coupling, the gap in r²SCAN+rVV10 of a halide of Tl or Pb is typically about 10% too narrow.", "With spin–orbit coupling a gap in r²SCAN+rVV10 is usually too narrow, so it needn't be nearer the real one than the gap without."], "caution": "Some of these results are doubtful; see the notes after them.", "structure": {"cell": {"a": 12.461, "b": 4.988, "c": 9.121, "beta": 94.43}, "sites": [["Tl", "2a", 0, 0, 0], ["Tl", "4i", 0.1364, 0, 0.4427], ["Tl", "4i", 0.4009, 0, 0.2573], ["At", "4i", 0.329, 0, 0.8358], ["F", "2d", 0, 0.5, 0.5], ["F", "4i", 0.035, 0, 0.6944]], "relaxed_in": "r²SCAN+rVV10", "starting_structure": "a guess, made by putting other elements into another crystal's structure, with its cell estimated from like compounds, by learned potentials and a fit to DFT's volumes"}, "values": {"refractive_index_at_long_wavelengths": 2.65, "electronic_permittivity": 7.05, "refractive_index_at_589_nm": 3.37, "refractive_index_at_589_nm_by_polarisation": {"at 41° from c": 3.13, "along b": 3.4, "at 45° from a": 3.55}, "birefringence_at_long_wavelengths": 0.18, "birefringence_at_589_nm": 0.419, "abbe_number": null, "onset_of_direct_absorption_at_1_per_μm_eV": 2.14, "onset_above_band_gap_eV": 0.55, "onset_of_direct_absorption_at_10_per_μm_eV": 2.29, "direct_absorption_at_589_nm_per_μm": 0.58, "efficiency_of_an_ideal_solar_cell_0.5_μm_thick_by_direct_absorption_percent": 14.3}, "ground_state": {"method": "r²SCAN+rVV10", "program": "dft", "energy_above_hull_meV_per_atom": 32, "magnetic_order": "none"}, "notes_on_the_results": {"notes": ["Every transition is moved up by 0.32 eV, which without the coupling would make the least direct gap 2.54 eV, as in HSE06. The coupling narrows r²SCAN's least direct gap by 0.50 eV, to 1.72 eV, which the shift makes 2.04 eV. It narrows r²SCAN's band gap by 0.61 eV, and the same change turns the 2.20 eV in HSE06 into 1.59 eV.", "The absorption at 589 nm is rough: near that height above the edge, a sum on this k-mesh without the coupling is up to 200% off the converged absorption. The absorption that is given below without the coupling is the converged one.", "The polarisations' onsets lie close together: their spread, from where one reaches 1 per μm to where all do, is 0.03 eV.", "Up to 9 eV, the mean ε₂, smoothed by 0.1 eV, has a peak of 8.6 at 3.2 eV.", "Light of 589 nm lies above the direct gap, so the index there is the real part of a complex one, which we haven't tested and which can change fast with the wavelength. The mean index rises by 0.1874 from 656 to 486 nm, for an Abbe number of 12.7, which doesn't count, since the crystal absorbs at or near those wavelengths.", "Sunlight (AM1.5G) offers 25.9 mA/cm² above the band gap of 1.59 eV, of which a film 500 nm thick on a mirror, with no reflection at its front, absorbs 12.2 by direct transitions. With only the radiative loss of a perfect absorber with that gap, a film's efficiency would be 14.3%. With so indirect a gap a real film also absorbs with a phonon's help, as silicon does, and could be far more efficient.", "Without the coupling, by the same functional and shift, absorption would reach 1 per μm at 2.72 eV, which is 0.52 eV above its band gap of 2.20 eV; the spread between polarisations would be 0.08 eV; the index at 589 nm would be 2.74; a film's efficiency would be 7.2%.", "The remaining notes are on the crystal's structure and ground state.", "The crystal's relaxation moved far from the starting structure."]}, "run_times": {"this_property": ["r²SCAN single point, 2 runs (10 atoms): 13 s (30 k-points) and 43 s (162 k-points) on 4 vCPUs (Intel Xeon).", "r²SCAN single point with band energies (10 atoms, 30 k-points, bands at 87 k-points): 15 s on 16 vCPUs (Intel Xeon).", "r²SCAN single point with band energies, 2 runs (10 atoms, 30 k-points): 27 s (bands at 45 k-points) and 30 s (bands at 53 k-points) on 4 vCPUs (Intel Xeon).", "HSE06 single point with band energies (10 atoms, 30 k-points, bands at 7 k-points): 43 s on 16 vCPUs (Intel Xeon).", "r²SCAN+SOC single point with band energies (10 atoms, 30 k-points, with a search for the band edges over many further k-points): 6.9 min on 16 vCPUs (Intel Xeon).", "r²SCAN+SOC single point with independent-particle optics (10 atoms, 50 k-points, 1,350-point k-mesh for the optics, 102 empty bands): 27 min on 32 vCPUs (Intel Xeon).", "r²SCAN single point with independent-particle optics (10 atoms, 50 k-points, 1,350-point k-mesh for the optics, 51 empty bands): 3.6 min on 16 vCPUs (Intel Xeon).", "r²SCAN single point with independent-particle optics (10 atoms, 60 k-points, 51 empty bands, k·p interpolation between the k-points): 15 min on 4 vCPUs (Intel Xeon).", "Together these used 19 vCPU-hours."]}}